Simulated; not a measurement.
{"formula": "RbSc(SeO3)2", "space_group": "P6_3mc", "property": "formation and cohesive energy", "units": {"formation energy": "eV per atom", "cohesive energy": "eV per atom"}, "notes": ["The measured volume is a single paper's, mostly at room temperature, and other papers' can differ from it by 1 or 2%.", "These energies are for 0 K, without zero-point motion, and without spin–orbit coupling unless their method names it.", "The starting structure is a measured one from the Crystallography Open Database, with 20 atoms in the primitive cell.", "A method without structure_from relaxed the crystal itself. Its time sums all of its runs on this crystal, with any search of magnetic orders. A method with structure_from starts from that ground state, whose runs its time leaves out, and so does one with relaxed_again_from, which then relaxes the crystal by its own method. Runs on elements and free atoms, which many crystals share, are mostly left out too. Machines differ, so like runs' times can differ severalfold. K-points are counted before symmetry."], "calculated": {"the local density approximation": [{"method": "LDA", "program": "our DFT code", "notes": ["Its PAW files were made for PBE, and in tests two programs' LDA formation energies typically differed by 0.01 eV per atom, and by 0.02 in oxides."], "values": {"formation energy": -2.024}, "volume_above_measured_percent": -7.6, "vCPU_hours": 0.13, "longest_run": "Our DFT code, LDA single point (20 atoms, 196 k-points): 22 s on 4 vCPUs (Intel Xeon)"}], "GGAs": [{"method": "BLYP", "program": "our DFT code", "values": {"formation energy": -1.771}, "volume_above_measured_percent": 12.6, "vCPU_hours": 0.13, "longest_run": "Our DFT code, BLYP single point with band energies (20 atoms, 32 k-points, bands at 39 k-points): 29 s on 4 vCPUs (Intel Xeon)"}, {"method": "PBE", "program": "VASP 6.6.1", "values": {"formation energy": -1.745}, "volume_above_measured_percent": 7.7}, {"method": "PBE", "program": "our DFT code", "values": {"formation energy": -1.748}, "volume_above_measured_percent": 7.7, "vCPU_hours": 0.23, "longest_run": "Our DFT code, PBE single point with band energies (20 atoms, 32 k-points, bands at 37 k-points): 85 s on 4 vCPUs (Intel Xeon)"}, {"method": "PBEsol", "program": "our DFT code", "values": {"formation energy": -1.813}, "volume_above_measured_percent": 0.0, "vCPU_hours": 0.19, "longest_run": "Our DFT code, PBEsol single point with band energies (20 atoms, 32 k-points, bands at 37 k-points): 78 s on 4 vCPUs (Intel Xeon)"}, {"method": "PBEsol", "program": "VASP 6.6.1", "values": {"formation energy": -1.811}, "volume_above_measured_percent": 0.4}, {"method": "revPBE", "program": "our DFT code", "values": {"formation energy": -1.62}, "volume_above_measured_percent": 15.6, "vCPU_hours": 0.16, "longest_run": "Our DFT code, revPBE relaxation (20 atoms, 32 k-points, 7 steps): 29 s on 4 vCPUs (Intel Xeon)", "notes_on_the_results": {"notes": ["Its formation energy is from bcc Rb (space group Im-3m), hcp Sc (space group P6_3/mmc, ferromagnetic in revPBE, unlike the real metal), trigonal Se (space group P3_121) and O₂ molecules."]}}, {"method": "RPBE", "program": "our DFT code", "values": {"formation energy": -1.614}, "volume_above_measured_percent": 17.0, "vCPU_hours": 0.19, "longest_run": "Our DFT code, RPBE single point with band energies (20 atoms, 32 k-points, bands at 40 k-points): 75 s on 4 vCPUs (Intel Xeon)", "notes_on_the_results": {"notes": ["Its formation energy is from bcc Rb (space group Im-3m), hcp Sc (space group P6_3/mmc, ferromagnetic in RPBE, unlike the real metal), trigonal Se (space group P3_121) and O₂ molecules."]}}], "GGAs with dispersion forces": [{"method": "BEEF-vdW", "program": "VASP 6.6.1", "values": {"formation energy": -1.756}, "volume_above_measured_percent": 9.1, "notes_on_the_results": {"notes": ["Its formation energy is from bcc Rb (space group Im-3m), hcp Sc (space group P6_3/mmc, ferromagnetic in BEEF-vdW, unlike the real metal), trigonal Se (space group P3_121) and O₂ molecules."]}}, {"method": "optB86b-vdW", "program": "VASP 6.6.1", "values": {"formation energy": -1.864}, "volume_above_measured_percent": -1.1}, {"method": "optB88-vdW", "program": "VASP 6.6.1", "values": {"formation energy": -1.912}, "volume_above_measured_percent": -0.5}, {"method": "PBE+D3", "program": "our DFT code", "values": {"formation energy": -1.793}, "volume_above_measured_percent": 1.2, "vCPU_hours": 0.19, "longest_run": "Our DFT code, PBE+D3 single point with band energies (20 atoms, 32 k-points, bands at 38 k-points): 71 s on 4 vCPUs (Intel Xeon)"}, {"method": "rev-vdW-DF2", "program": "VASP 6.6.1", "values": {"formation energy": -1.85}, "volume_above_measured_percent": -0.1}, {"method": "revPBE+D3", "program": "our DFT code", "values": {"formation energy": -1.712}, "volume_above_measured_percent": 2.3, "vCPU_hours": 0.1, "longest_run": "Our DFT code, revPBE+D3 single point with band energies (20 atoms, 32 k-points, bands at 37 k-points): 25 s on 4 vCPUs (Intel Xeon)"}, {"method": "rVV10", "program": "VASP 6.6.1", "values": {"formation energy": -1.861}, "volume_above_measured_percent": 0.3}, {"method": "vdW-DF-cx", "program": "VASP 6.6.1", "values": {"formation energy": -1.819}, "volume_above_measured_percent": -1.0}, {"method": "vdW-DF2", "program": "VASP 6.6.1", "values": {"formation energy": -1.905}, "volume_above_measured_percent": 6.3}, {"method": "vdW-DF3-opt2", "program": "VASP 6.6.1", "values": {"formation energy": -1.88}, "volume_above_measured_percent": -1.6}], "meta-GGAs": [{"method": "LAK", "program": "VASP 6.6.1", "values": {"formation energy": -1.927}, "volume_above_measured_percent": 0.9, "notes_on_the_results": {"notes": ["Its formation energy is from bcc Rb (space group Im-3m), hcp Sc (space group P6_3/mmc, ferromagnetic in LAK, unlike the real metal), trigonal Se (space group P3_121) and O₂ molecules."]}}, {"method": "MS2", "program": "VASP 6.6.1", "values": {"formation energy": -1.821}, "volume_above_measured_percent": 2.3, "notes_on_the_results": {"notes": ["Its formation energy is from bcc Rb (space group Im-3m), hcp Sc (space group P6_3/mmc, ferromagnetic in MS2, unlike the real metal), trigonal Se (space group P3_121) and O₂ molecules."]}}, {"method": "revTPSS", "program": "VASP 6.6.1", "notes": ["In our tests this functional took one or more elements, which it isn't run on, to energies that seem too low by over 0.1 eV per atom. A compound could do the same."], "values": {"formation energy": -1.748}, "volume_above_measured_percent": 4.5}, {"method": "r²SCAN", "program": "our DFT code", "values": {"formation energy": -1.889, "cohesive energy": 4.58}, "volume_above_measured_percent": 1.3, "vCPU_hours": 0.11, "longest_run": "Our DFT code, r²SCAN single point (20 atoms, 32 k-points, spin-polarised): 14 s on 4 vCPUs (AMD EPYC)", "notes_on_the_results": {"notes": ["Its formation energy is from bcc Rb (space group Im-3m), hcp Sc (space group P6_3/mmc, ferromagnetic in r²SCAN, unlike the real metal; the moments lower it by about 40 meV per atom), trigonal Se (space group P3_121) and O₂ molecules."]}}, {"method": "r²SCAN", "program": "VASP 6.6.1", "values": {"formation energy": -1.895, "cohesive energy": 4.56}, "volume_above_measured_percent": 1.3, "notes_on_the_results": {"notes": ["Its formation energy is from bcc Rb (space group Im-3m), hcp Sc (space group P6_3/mmc, ferromagnetic in r²SCAN, unlike the real metal; the moments lower it by about 40 meV per atom), trigonal Se (space group P3_121) and O₂ molecules."]}}, {"method": "r²SCAN+D3", "program": "our DFT code", "values": {"formation energy": -1.916}, "volume_above_measured_percent": -1.7, "vCPU_hours": 0.16, "longest_run": "Our DFT code, r²SCAN+D3 single point (20 atoms, 32 k-points, spin-polarised): 25 s on 4 vCPUs (Intel Xeon)", "notes_on_the_results": {"notes": ["Its formation energy is from bcc Rb (space group Im-3m), hcp Sc (space group P6_3/mmc, ferromagnetic in r²SCAN+D3, unlike the real metal; the moments lower it by about 40 meV per atom), trigonal Se (space group P3_121) and O₂ molecules."]}}, {"method": "r²SCAN+D4", "program": "our DFT code", "values": {"formation energy": -1.919}, "volume_above_measured_percent": -1.1, "vCPU_hours": 0.15, "longest_run": "Our DFT code, r²SCAN+D4 single point (20 atoms, 32 k-points, spin-polarised): 26 s on 4 vCPUs (Intel Xeon)", "notes_on_the_results": {"notes": ["Its formation energy is from bcc Rb (space group Im-3m), hcp Sc (space group P6_3/mmc, ferromagnetic in r²SCAN+D4, unlike the real metal; the moments lower it by about 40 meV per atom), trigonal Se (space group P3_121) and O₂ molecules."]}}, {"method": "r²SCAN+rVV10", "program": "our DFT code", "values": {"formation energy": -1.932, "cohesive energy": 4.69}, "volume_above_measured_percent": -2.4, "vCPU_hours": 0.19, "longest_run": "Our DFT code, r²SCAN+rVV10 single point with band energies (20 atoms, 32 k-points, bands at 13 k-points): 43 s on 4 vCPUs (Intel Xeon)", "notes_on_the_results": {"notes": ["Its formation energy is from bcc Rb (space group Im-3m), hcp Sc (space group P6_3/mmc, ferromagnetic in r²SCAN+rVV10, unlike the real metal; the moments lower it by about 40 meV per atom), trigonal Se (space group P3_121) and O₂ molecules."]}}], "hybrid functionals": [{"method": "B3LYP", "program": "our DFT code", "values": {"formation energy": -1.858}, "volume_above_measured_percent": 7.9, "vCPU_hours": 0.63, "longest_run": "Our DFT code, B3LYP relaxation (20 atoms, 18 k-points, 7 steps): 63 s on 16 vCPUs (AMD EPYC)", "notes_on_the_results": {"notes": ["Its formation energy is from bcc Rb (space group Im-3m), hcp Sc (space group P6_3/mmc, ferromagnetic in the lowest state that our search found in B3LYP, unlike the real metal), trigonal Se (space group P3_121) and O₂ molecules."]}}, {"method": "HSE06", "program": "our DFT code", "values": {"formation energy": -1.797}, "volume_above_measured_percent": 4.4, "vCPU_hours": 0.43, "longest_run": "Our DFT code, HSE06 relaxation (20 atoms, 18 k-points, 6 steps): 38 s on 16 vCPUs (AMD EPYC)", "notes_on_the_results": {"notes": ["Its formation energy is from bcc Rb (space group Im-3m), hcp Sc (space group P6_3/mmc, ferromagnetic in the lowest state that our search found in HSE06, unlike the real metal; the moments lower it by about 60 meV per atom), trigonal Se (space group P3_121) and O₂ molecules."]}}, {"method": "HSE06", "program": "VASP 6.6.1", "values": {"formation energy": -1.793}, "volume_above_measured_percent": 4.6, "notes_on_the_results": {"notes": ["Its formation energy is from bcc Rb (space group Im-3m), hcp Sc (space group P6_3/mmc, ferromagnetic in the lowest state that our search found in HSE06, unlike the real metal; the moments lower it by about 60 meV per atom), trigonal Se (space group P3_121) and O₂ molecules."]}}, {"method": "HSE06+D3", "program": "our DFT code", "values": {"formation energy": -1.851}, "volume_above_measured_percent": -3.0, "vCPU_hours": 0.54, "longest_run": "Our DFT code, HSE06 single point with band energies (20 atoms, 32 k-points, bands at 1 k-point): 45 s on 16 vCPUs (Intel Xeon)", "notes_on_the_results": {"notes": ["Its formation energy is from bcc Rb (space group Im-3m), hcp Sc (space group P6_3/mmc, ferromagnetic in the lowest state that our search found in HSE06+D3, unlike the real metal; the moments lower it by about 60 meV per atom), trigonal Se (space group P3_121) and O₂ molecules."]}}, {"method": "HSEsol", "program": "our DFT code", "values": {"formation energy": -1.865}, "volume_above_measured_percent": -1.1, "vCPU_hours": 1.3, "longest_run": "Our DFT code, HSEsol relaxation (20 atoms, 18 k-points, 6 steps): 3.3 min on 16 vCPUs (AMD EPYC)", "notes_on_the_results": {"notes": ["Its formation energy is from bcc Rb (space group Im-3m), hcp Sc (space group P6_3/mmc, ferromagnetic in the lowest state that our search found in HSEsol, unlike the real metal), trigonal Se (space group P3_121) and O₂ molecules."]}}, {"method": "PBE0", "program": "our DFT code", "values": {"formation energy": -1.806}, "volume_above_measured_percent": 4.2, "vCPU_hours": 0.83, "longest_run": "Our DFT code, PBE0 single point with band energies (20 atoms, 32 k-points, bands at 1 k-point): 1.9 min on 16 vCPUs (AMD EPYC)", "notes_on_the_results": {"notes": ["Its formation energy is from bcc Rb (space group Im-3m), hcp Sc (space group P6_3/mmc, ferromagnetic in the lowest state that our search found in PBE0, unlike the real metal), trigonal Se (space group P3_121) and O₂ molecules."]}}, {"method": "r²SCAN0", "program": "our DFT code", "values": {"formation energy": -1.898}, "volume_above_measured_percent": 0.0, "vCPU_hours": 0.64, "longest_run": "Our DFT code, r²SCAN0 relaxation (20 atoms, 18 k-points, 6 steps): 58 s on 16 vCPUs (AMD EPYC)", "notes_on_the_results": {"notes": ["Its formation energy is from bcc Rb (space group Im-3m), hcp Sc (space group P6_3/mmc, ferromagnetic in the lowest state that our search found in r²SCAN0, unlike the real metal), trigonal Se (space group P3_121) and O₂ molecules."]}}, {"method": "r²SCANh", "program": "our DFT code", "values": {"formation energy": -1.892}, "volume_above_measured_percent": 0.7, "vCPU_hours": 0.55, "longest_run": "Our DFT code, r²SCANh relaxation (20 atoms, 18 k-points, 6 steps): 44 s on 16 vCPUs (AMD EPYC)", "notes_on_the_results": {"notes": ["Its formation energy is from bcc Rb (space group Im-3m), hcp Sc (space group P6_3/mmc, ferromagnetic in the lowest state that our search found in r²SCANh, unlike the real metal; the moments lower it by about 75 meV per atom), trigonal Se (space group P3_121) and O₂ molecules."]}}]}, "without_a_value": [{"methods": ["SCAN in VASP"], "why": "Our set-up doesn't run it."}, {"methods": ["AM05 in VASP"], "why": "It ran, and gave no value of this that we count. Its report says: Elemental O couldn't be calculated in AM05, so there is no formation energy."}, {"methods": ["r²SCAN in ABINIT"]}, {"methods": ["r²SCAN-L in VASP"], "why": "Our set-up doesn't run it."}, {"methods": ["OFR2 in VASP"], "why": "Our set-up doesn't run it."}]}